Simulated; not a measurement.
{"formula": "C6H18O8P2Zn", "space_group": "C2/c", "property": "Seebeck coefficient against doping and temperature", "of": {"carriers": "electrons"}, "method": {"name": "Boltzmann equation at a constant relaxation time, on r²SCAN's bands with spin–orbit coupling and without rVV10", "program": "The DFT code and BoltzTraP2 26.3.1", "known_error": "In our only tests with gaps over 1 eV in r²SCAN, on three oxides and TiCoSb, whose gaps reach 2.2 eV, it fell short of all 14 measured coefficients, typically by a third. Our checks add no k-points between the lines that a note describes, so a value can occasionally be off by several times what they show, above all where many bands cross near an edge, as in a supercell."}, "notes": ["Each mass is that of one parabolic band with as many electrons and the same conductivity or Seebeck coefficient.", "The values without an axis are for grains of all orientations side by side. In so low a symmetry the axes are the conductivity's principal ones, which are found anew at each doping and temperature.", "While one sign of carrier conducts, the coefficient depends on how the relaxation time changes with energy, and not on its length. The second set of values has scattering in proportion to the density of states, which in doped crystals missed measurements by more, nearly always falling short, and sometimes had the wrong sign.", "The highest power factor is sought among the dopings of 10¹⁷ to 10²¹ per cm³ that give the coefficient the carriers' own sign, and leave the Fermi level within 0.5 eV of the gap.", "Doping only moves the Fermi level in the static crystal's bands, which is crude at 10²¹ per cm³. Phonon drag and polarons are left out, and whether the crystal can be so doped or so heated isn't calculated.", "The remaining notes are on the crystal's structure and ground state.", "The gap in r²SCAN+rVV10 is typically 20 to 30% too narrow, by our tests."], "caution": "The crystal's structure or ground state is in some doubt; see the notes after the results.", "structure": {"cell": {"a": 19.58, "b": 8.103, "c": 8.14, "beta": 101.23}, "sites": [["Zn", "4e", 0, 0.0568, 0.25], ["H", "8f", 0.0394, 0.3169, 0.5225], ["H", "8f", 0.0844, 0.3799, 0.6942], ["H", "8f", 0.0903, 0.4694, 0.9871], ["H", "8f", 0.136, 0.2411, 0.3542], ["H", "8f", 0.1667, 0.0157, 0.1701], ["H", "8f", 0.1835, 0.3841, 0.2593], ["H", "8f", 0.2122, 0.1592, 0.0681], ["H", "8f", 0.2075, 0.2709, 0.6378], ["H", "8f", 0.2459, 0.0716, 0.438], ["C", "8f", 0.1693, 0.1459, 0.1359], ["C", "8f", 0.1806, 0.2534, 0.2929], ["C", "8f", 0.2464, 0.2052, 0.4165], ["P", "8f", 0.0904, 0.1909, 0.991], ["O", "8f", 0.0291, 0.1977, 0.0826], ["O", "8f", 0.0811, 0.0697, 0.8468], ["O", "8f", 0.0806, 0.3811, 0.5727], ["O", "8f", 0.0984, 0.3668, 0.9151]], "relaxed_in": "r²SCAN+rVV10", "starting_structure": "a measured one from the Crystallography Open Database"}, "values": {"net_doping_per_cm3": [1e+18, 1e+19, 1e+20, 1e+21], "seebeck_coefficient_microvolt_per_K": {"300 K": [-558, -361, -168, -26], "600 K": [-624, -426, -228, -48], "900 K": [-657, -459, -260, -66]}, "seebeck_coefficient_with_scattering_by_density_of_states_microvolt_per_K": {"300 K": [-533, -336, -154, -18], "600 K": [-609, -411, -216, -35], "900 K": [-644, -445, -248, -54]}, "seebeck_coefficient_by_axis_microvolt_per_K": {"best conducting": {"300 K": [-559, -361, -171, -29], "600 K": [-628, -430, -232, -58], "900 K": [-664, -466, -268, -81]}, "second": {"300 K": [-562, -364, -168, -22], "600 K": [-622, -424, -226, -35], "900 K": [-650, -452, -253, -44]}, "third": {"300 K": [-528, -330, -141, -34], "600 K": [-606, -408, -215, -62], "900 K": [-652, -454, -259, -86]}}, "conductivity_over_relaxation_time_1e18_per_ohm_m_s": {"300 K": [0.021, 0.21, 2.1, 18], "600 K": [0.02, 0.2, 2.0, 18], "900 K": [0.02, 0.2, 1.9, 16]}, "conductivity_over_relaxation_time_by_axis_1e18_per_ohm_m_s": {"best conducting": {"300 K": [0.03, 0.3, 3.0, 28], "600 K": [0.03, 0.3, 3.0, 27], "900 K": [0.029, 0.29, 2.9, 26]}, "second": {"300 K": [0.03, 0.3, 3.0, 25], "600 K": [0.029, 0.29, 2.9, 23], "900 K": [0.027, 0.27, 2.7, 20]}, "third": {"300 K": [0.0034, 0.034, 0.29, 2.2], "600 K": [0.0027, 0.027, 0.25, 2.1], "900 K": [0.0024, 0.024, 0.24, 2.1]}}, "fermi_level_above_the_conduction_band_bottom_eV": {"300 K": [-0.1, -0.04, 0.03, 0.26], "600 K": [-0.26, -0.14, -0.01, 0.25], "900 K": [-0.43, -0.25, -0.06, 0.25]}, "conductivity_mass_in_electron_masses": {"300 K": [1.3, 1.3, 1.3, 1.5], "600 K": [1.4, 1.4, 1.4, 1.6], "900 K": [1.4, 1.4, 1.5, 1.7]}, "seebeck_mass_in_electron_masses": {"300 K": [1.7, 1.6, 1.6, 0.87], "600 K": [1.4, 1.4, 1.3, 0.81], "900 K": [1.2, 1.2, 1.1, 0.75]}, "highest_power_factor_over_relaxation_time_1e10_W_per_m_K2_s": {"300 K": 6.0, "600 K": 12, "900 K": 16}, "doping_at_that_power_factor_per_cm3": {"300 K": 1e+20, "600 K": 2e+20, "900 K": 3e+20}, "seebeck_coefficient_at_that_power_factor_microvolt_per_K": {"300 K": -159, "600 K": -170, "900 K": -178}, "gap_of_these_bands_eV": 6.06}, "ground_state": {"method": "r²SCAN+rVV10", "program": "dft", "energy_above_hull_meV_per_atom": 42, "magnetic_order": "none"}, "notes_on_the_results": {"notes": ["The bands have a gap of 6.06 eV, against a gap of 6.06 eV without spin–orbit coupling.", "Within 0.3 eV of their bottom, the conduction bands have minima at Γ (one valley).", "The sums count the calculated bands' states within 1.2 eV of the band edges, with BoltzTraP2's limit on the Fermi function's argument (fd._FD_XMAX) set to 60. For the second set, our script finds the mean squared velocity at each energy in bins of 0.005 meV, on up to eight randomly shifted k-meshes.", "BoltzTraP2 interpolated the bands from 1,052 k-points that symmetry leaves distinct, and misses further points near the edges by about 2 meV. The crystal's lattice planes lie up to 9.6 Å apart, so each k-point near a band edge was put on a line of 12 across the zone, at right angles to those planes. As a check, the sums were repeated with lines of half as many, and with a Fourier series that is smoother from one line to the next, each time with other random shifts. That changes the given tables of Seebeck coefficients and conductivities by 1% or less, with a coefficient's size taken as at least 86 μV/K and at most 500.", "The remaining notes are on the crystal's structure and ground state.", "Its volume ends 6% smaller than in the measured structure from which it began."]}, "run_times": {"this_property": ["r²SCAN single point, 2 runs (70 atoms): 7 s (15 k-points) and 19 s (75 k-points) on 16 vCPUs (AMD EPYC).", "r²SCAN single point with band energies, 3 runs (70 atoms, 15 k-points): from 11 s (bands at 17 k-points) to 26 s (bands at 51 k-points) on 16 vCPUs (AMD EPYC), summing to 49 s.", "r²SCAN+SOC single point with band energies, 5 runs (70 atoms, 15 k-points): from 35 s (bands at 5 k-points) to 3.6 min (bands at 132 k-points) on 16 vCPUs (Intel Xeon), summing to 9.7 min.", "r²SCAN+SOC single point with band energies, 4 runs (70 atoms, 15 k-points): from 5.0 min to 8.4 min (both of those: bands at 173 k-points) on 16 vCPUs (Intel Xeon), summing to 29 min.", "BoltzTraP2, band interpolation and Boltzmann transport, 3 runs (70 atoms, 24 bands): from 44 s to 1.7 min (both of those: 1,052 irreducible k-points) on 4 vCPUs (AMD EPYC), summing to 3.9 min.", "BoltzTraP2, band interpolation and search for valleys (70 atoms, 24 bands, 365 irreducible k-points): 7 s on 4 vCPUs (Intel Xeon).", "Together these used 11 vCPU-hours."]}}